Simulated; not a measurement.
{"formula": "ReBr3", "space_group": "R-3m", "property": "Raman spectrum", "method": {"name": "harmonic modes at Γ, from force constants by displacements in r²SCAN+rVV10, and Born charges and Raman tensors by perturbation theory in r²SCAN, with Placzek's formula for a powder's areas at 532 nm and 300 K, off resonance", "program": "The DFT code, with our own scripts for the modes, their symmetries and their areas", "known_error": "In our tests on 40 insulators, half of 110 measured Raman lines were met within 1.4%, and nine in ten within 7%; the line of largest area was the one that is measured strongest in 8 of 10 crystals (whose spectra we took from memory), and no efficiency was set against a measured one."}, "notes": ["Strongest means of largest area. Widths aren't calculated, and a narrow line may stand taller.", "Only a few kinds of bond are examined in naming a mode's motion, so it may also stretch others.", "The values leave out spin–orbit coupling."], "caution": "Some of these results are doubtful; see the notes after them.", "values": {"lines_allowed_by_symmetry": 20, "strongest_line_cm-1": 119, "strongest_line_percent_of_area": 21, "strongest_line_efficiency_1e-9_per_cm_per_sr": 960, "total_efficiency_1e-9_per_cm_per_sr": 4600, "lines": [{"frequency_cm-1": 47, "symmetry": "Eg", "area_percent_of_strongest": null, "kinetic_energy_and_motion": "Br 89%"}, {"frequency_cm-1": 59, "symmetry": "Eg", "area_percent_of_strongest": 49, "kinetic_energy_and_motion": "Br 58%, Re 42%"}, {"frequency_cm-1": 64, "symmetry": "A1g", "area_percent_of_strongest": 54, "kinetic_energy_and_motion": "Br 60%, Re 40%"}, {"frequency_cm-1": 91, "symmetry": "Eg", "area_percent_of_strongest": 3, "kinetic_energy_and_motion": "Br 98%"}, {"frequency_cm-1": 99, "symmetry": "Eg", "area_percent_of_strongest": 7, "kinetic_energy_and_motion": "Br 85%"}, {"frequency_cm-1": 111, "symmetry": "A1g", "area_percent_of_strongest": 26, "kinetic_energy_and_motion": "Br 100%"}, {"frequency_cm-1": 119, "symmetry": "Eg", "area_percent_of_strongest": 100, "kinetic_energy_and_motion": "Br 97%"}, {"frequency_cm-1": 122, "symmetry": "A1g", "area_percent_of_strongest": "<1", "kinetic_energy_and_motion": "Br 76%, Re 24%"}, {"frequency_cm-1": 132, "symmetry": "Eg", "area_percent_of_strongest": 5, "kinetic_energy_and_motion": "Br 58%, Re 42%"}, {"frequency_cm-1": 141, "symmetry": "Eg", "area_percent_of_strongest": 3, "kinetic_energy_and_motion": "Br 86%; stretches Re–Br"}, {"frequency_cm-1": 152, "symmetry": "Eg", "area_percent_of_strongest": 35, "kinetic_energy_and_motion": "Br 94%"}, {"frequency_cm-1": 170, "symmetry": "A1g", "area_percent_of_strongest": 2, "kinetic_energy_and_motion": "Br 100%; stretches Re–Br"}, {"frequency_cm-1": 180, "symmetry": "Eg", "area_percent_of_strongest": 13, "kinetic_energy_and_motion": "Br 64%, Re 36%"}, {"frequency_cm-1": 200, "symmetry": "A1g", "area_percent_of_strongest": 17, "kinetic_energy_and_motion": "Br 98%; stretches Re–Br"}, {"frequency_cm-1": 214, "symmetry": "Eg", "area_percent_of_strongest": 30, "kinetic_energy_and_motion": "Br 75%, Re 25%; stretches Re–Br"}, {"frequency_cm-1": 220, "symmetry": "A1g", "area_percent_of_strongest": 42, "kinetic_energy_and_motion": "Br 98%; stretches Re–Br"}, {"frequency_cm-1": 253, "symmetry": "Eg", "area_percent_of_strongest": 6, "kinetic_energy_and_motion": "Br 55%, Re 45%; stretches Re–Br"}, {"frequency_cm-1": 253, "symmetry": "A1g", "area_percent_of_strongest": 47, "kinetic_energy_and_motion": "Br 63%, Re 37%; stretches Re–Br"}, {"frequency_cm-1": 261, "symmetry": "Eg", "area_percent_of_strongest": 12, "kinetic_energy_and_motion": "Re 59%, Br 41%; stretches Re–Br"}, {"frequency_cm-1": 269, "symmetry": "A1g", "area_percent_of_strongest": 32, "kinetic_energy_and_motion": "Re 95%"}], "optical_modes_by_where_symmetry_allows_them": {"Raman": "8A1g + 12Eg", "infrared": "7A2u + 11Eu", "neither Raman nor infrared": "4A1u + 4A2g"}, "mean_electronic_permittivity": 4.97}, "structure": {"cell": {"a": 10.658, "c": 21.831}, "sites": [["Re", "18h", 0.076, 0.924, 0.2756], ["Br", "18h", 0.1068, 0.8932, 0.1682], ["Br", "18h", 0.1062, 0.8938, 0.3885], ["Br", "18h", 0.1594, 0.8406, 0.7221]], "relaxed_in": "r²SCAN+rVV10", "starting_structure": "a calculated one from the Materials Cloud three-dimensional crystals database, as copied in the data set Massive Atomic Diversity"}, "ground_state": {"method": "r²SCAN+rVV10", "program": "dft", "energy_above_hull_meV_per_atom": 0, "magnetic_order": "none"}, "notes_on_the_results": {"notes": ["Its lines under 50 cm⁻¹ aren't counted among the strongest, in the shares or in the efficiencies. They lie close to the laser's own line, and their areas go nearly as the inverse square of an unsure frequency. As calculated, and in percent of the strongest line above 50 cm⁻¹, the area is 11 at 47 cm⁻¹.", "For the three strongest lines above 50 cm⁻¹, the sites with at least 15% of the kinetic energy are: Br3 (42%) and Br1 (40%) in the Eg line at 119 cm⁻¹; Re (40%), Br3 (30%) and Br1 (19%) in the A1g line at 64 cm⁻¹; Re (42%), Br3 (28%) and Br2 (19%) in the Eg line at 59 cm⁻¹. An element's sites are numbered in the structure's order.", "With a least direct gap of only 1.02 eV in r²SCAN+rVV10, the Raman strengths are rough, and in our test a gap of 1.2 eV gave ZnO the wrong strongest line. They grow fast as a gap narrows, so any error in the gap shows in them, and a laser of 2.33 eV that is near the real gap, or above it, gives other strengths, by resonance.", "A separate calculation of its harmonic spectrum, by frozen waves, found no imaginary mode at its own wavevectors.", "The remaining notes are on the crystal's structure and ground state.", "At its size, the gap in r²SCAN+rVV10 is typically 20 to 40% too narrow, by our tests, and can be under half the real one."]}, "run_times": {"this_property": ["r²SCAN+rVV10 finite-difference Γ-point phonons with their ground state (24 atoms, 50 k-points): 3.2 min on 16 vCPUs (Intel Xeon).", "r²SCAN DFPT permittivity and Born charges with their ground state (24 atoms, 50 k-points, further k-points of its own for the field's response): 4 s on one H100 GPU.", "r²SCAN DFPT Raman tensors and χ⁽²⁾ with their ground state (24 atoms, 3×3×3 k-mesh, further k-points of its own for the field's response): 2.4 min on 16 vCPUs (Intel Xeon).", "Together these used 89 vCPU-minutes and 4 s of an H100."]}}